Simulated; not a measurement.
{"formula": "TiPd2Au2", "space_group": "P2_1/m", "property": "plasma frequency and Fermi velocity", "method": {"name": "r²SCAN", "program": "The DFT code and BoltzTraP2 26.3.1", "known_error": "In our tests on 28 metals, its plasma frequencies missed the measured ones by 13% in the median and were mostly too high, most of all in the magnets Fe and FeSn, at 1.7 and 2.6 times the measured."}, "notes": ["BoltzTraP2 interpolated the bands from 953 irreducible k-points. The sums over the Fermi surface are at 300 K, without spin–orbit coupling. The plasma frequency is Drude's, unscreened. All electrons are taken to have one mean free path λ, which isn't calculated. Correlations that make electrons heavier are left out."], "values": {"plasma_frequency_eV": 3.26, "rms_fermi_velocity_1e5_m_per_s": 3.38, "resistivity_times_mean_free_path_1e-16_ohm_m2": 16.7, "lowest_plasma_frequency_eV": 2.7, "highest_plasma_frequency_eV": 3.96, "resistivity_times_mean_free_path_along_best_axis_1e-16_ohm_m2": 12.0, "resistivity_times_mean_free_path_along_worst_axis_1e-16_ohm_m2": 22.1}, "structure": {"cell": {"a": 4.923, "b": 4.624, "c": 7.374, "beta": 108.49}, "sites": [["Ti", "2e", 0.0697, 0.25, 0.3064], ["Pd", "2e", 0.666, 0.25, 0.5042], ["Pd", "2e", 0.8661, 0.25, 0.9063], ["Au", "2e", 0.2507, 0.25, 0.6967], ["Au", "2e", 0.4605, 0.25, 0.1094]], "relaxed_in": "r²SCAN", "starting_structure": "a calculated one from the Alexandria database"}, "ground_state": {"method": "r²SCAN", "program": "dft", "energy_above_hull_meV_per_atom": 36, "magnetic_order": "none"}, "notes_on_the_results": {"notes": ["The plasma frequency is 3.96 eV along b, 2.98 at 5° from [10−1] and 2.70 at 22° from the normal to the bc plane, with a root mean square of 3.26. On their own k-mesh, these sums have 0.56 states per eV and atom at the Fermi level.", "The resistivity times λ is 12.0 × 10⁻¹⁶ Ω m² along b, 19.7 at 7° from [10−1] and 22.1 at 17° from [101], with a harmonic mean of 16.7.", "The remaining notes are on the crystal's structure and ground state.", "The crystal lies 36 meV per atom above another structure of this formula, one built by analogy with a form of TaPd₂Au₂, in space group C2/m."]}, "run_times": {"this_property": ["r²SCAN single point with band energies, 5 runs (10 atoms, 270 k-points): from 18 s (bands at 144 k-points) to 30 s (bands at 320 k-points) on 16 vCPUs, summing to 2.0 min.", "BoltzTraP2, band interpolation and Boltzmann transport, 3 runs (10 atoms): from 3 s (5 bands, 144 irreducible k-points) to 5 s (6 bands, 953 irreducible k-points) on 4 vCPUs (Intel Xeon), summing to 12 s.", "Together these used 33 vCPU-minutes."]}}